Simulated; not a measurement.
{"formula": "Rb2Cu(SO4)2·6H2O", "space_group": "P2_1/c", "property": "magnetic ground state among collinear orders", "method": {"name": "r²SCAN", "program": "dft", "known_error": "On insulators without a U in our tests, it told rightly whether a magnet has a net moment or is an antiferromagnet in 124 of 135, missed measured ordered moments by 0.4 μB on average, and gave an order to 9 of 22 that really have none. Its competing phases and elements may have used any of our builds. Put on one zero, their energies agreed within 0.13 meV per atom in nine of ten, but about one magnetic run in fifty ended in another state."}, "notes": ["The moments are spins alone, and a site's is that within a sphere whose radius is about 0.4 of its atom's shortest bond.", "This is the lowest state found from seven collinear starts."], "caution": "Some of these results are doubtful; see the notes after them.", "values": {"magnetic_order": "ferromagnetic", "kind_of_order_is_decided_in_this_method": false, "net_moment_μB_per_formula_unit": 1.0, "magnetisation_T": 0.034, "site_moments_μB": {"Cu": 0.75}}, "structure": {"cell": {"a": 6.212, "b": 12.287, "c": 9.237, "beta": 105.03}, "sites": [["Rb", "4e", 0.3476, 0.1509, 0.6171], ["Cu", "2a", 0, 0, 0], ["H", "4e", 0.01, 0.6919, 0.6723], ["H", "4e", 0.082, 0.1238, 0.2297], ["H", "4e", 0.077, 0.6015, 0.7935], ["H", "4e", 0.3102, 0.6398, 0.5337], ["H", "4e", 0.3136, 0.091, 0.1967], ["H", "4e", 0.3262, 0.5599, 0.403], ["S", "4e", 0.2744, 0.6378, 0.1122], ["O", "4e", 0.0254, 0.1175, 0.8041], ["O", "4e", 0.0553, 0.6683, 0.1373], ["O", "4e", 0.1576, 0.1119, 0.1498], ["O", "4e", 0.2433, 0.5727, 0.9743], ["O", "4e", 0.2867, 0.5634, 0.4998], ["O", "4e", 0.402, 0.5712, 0.2414], ["O", "4e", 0.4047, 0.7374, 0.1025]], "relaxed_in": "r²SCAN", "starting_structure": "a measured one from the Crystallography Open Database"}, "ground_state": {"method": "r²SCAN", "program": "dft", "energy_above_hull_meV_per_atom": 0}, "notes_on_the_results": {"notes": ["The lowest orders that were compared lie within 1 meV per magnetic atom of each other, so in this method the crystal would order only below about 10 K, if at all, unless other pairs of spins couple more strongly.", "The magnetic order is undecided, since the lowest states are too close to rank with confidence. One of them has opposed spins and no net moment, and the values are for another.", "Without a U, the gap in r²SCAN of a compound with moments on an open d shell can be several times too narrow."]}}